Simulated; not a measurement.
{"formula": "SrIn2S4", "space_group": "Cmcm", "property": "orbital make-up of the electronic states", "method": {"name": "r²SCAN, with Löwdin's projections of the states", "program": "our DFT code", "known_error": "In our tests on 61 crystals, our DFT code and VASP agreed within 0.05 eV on a centre and 1 point on a share nine times in ten, but another choice of orbitals often changes a share by 10 to 60% of itself, and typically moves a centre by 0.1 eV, or by 0.3 for an early metal's d and 0.7 for a metal's p."}, "notes": ["Our DFT code projects the states on free atoms' orbitals, made orthogonal by Löwdin's method, and our own script averages over energy, so counts and shares are approximate.", "A shell's centre is the mean energy of the middle 80% of its filled states, over all its element's atoms, and its marks are the means around their 10% and 90% points. Its count includes its share of the bonds, so a formally empty shell has one too.", "Energies are from the valence-band top, and states are counted down to −17 eV. A shell may have gaps between its marks, so its centre is a mean and needn't be a level. Weight in a distant band can pull a mark far out, and the centre too.", "The shares of the highest filled and the lowest empty state are means over any states that are degenerate with them. Those within 0.3 eV can differ, since a flatter band nearby can outweigh that state.", "The rest of the states lies in shells that aren't named, such as most elements' outer s, or in no orbital, as between the atoms. Most metals' empty p shells aren't projected on, so their neighbours' counts and shares take in part of that weight.", "The empty d shell of Sr is projected on for the shares, and not for the counts.", "The d shell of Sr is wide enough to take in part of the neighbours' states, so its weight in the filled states can be too high.", "These states are calculated without spin–orbit coupling, which would split In 5p.", "The remaining notes are on the crystal's structure and ground state.", "The gap in r²SCAN is typically 20 to 30% too narrow, by our tests."], "values": {"filled_shells": {"In 5s": {"electrons_per_atom": 0.9, "centre_eV": -5.69, "lower_mark_eV": -12.2, "upper_mark_eV": -3.3}, "In 5p": {"electrons_per_atom": 1.5, "centre_eV": null, "lower_mark_eV": null, "upper_mark_eV": -1.5}, "S 3p": {"electrons_per_atom": 4.9, "centre_eV": -1.73, "lower_mark_eV": -4.4, "upper_mark_eV": -0.3}}, "shares_within_0.3_eV_of_the_valence_band_top_percent": {"S 3p": 94, "Sr 4d": 3, "In 5p": 1, "the rest": 2}, "shares_within_0.3_eV_of_the_conduction_band_bottom_percent": {"In 5s": 49, "S 3p": 27, "In 5p": 12, "Sr 4d": 3, "the rest": 11}, "shares_of_the_highest_filled_state_percent": {"S 3p": 96, "Sr 4d": 2, "the rest": 1}, "shares_of_the_lowest_empty_state_percent": {"In 5s": 50, "S 3p": 23, "In 5p": 12, "Sr 4d": 3, "the rest": 12}}, "structure": {"cell": {"a": 3.945, "b": 12.85, "c": 12.597}, "sites": [["Sr", "4c", 0, 0.1058, 0.25], ["In", "8f", 0, 0.3612, 0.0674], ["S", "4a", 0, 0, 0], ["S", "4c", 0, 0.4405, 0.25], ["S", "8f", 0, 0.2743, 0.6126]], "relaxed_in": "r²SCAN", "starting_structure": "a calculated one from the Alexandria database"}, "ground_state": {"method": "r²SCAN", "program": "our DFT code", "energy_above_hull_meV_per_atom": 50, "magnetic_order": "none"}, "notes_on_the_results": {"notes": ["Part of In 5p lies far down, among the s bands, which pull its lower mark down to −12.2 eV, and can pull its centre too, which comes out at −5.77 eV, so neither is given as a value.", "The remaining notes are on the crystal's structure and ground state.", "The crystal lies 50 meV per atom above another structure of this formula, a measured one (COD 8104369) in space group Fddd."]}, "run_times": {"this_property": ["Our DFT code, r²SCAN single point with density of states, 2 runs (14 atoms, 147 k-points, 1,125-point k-mesh for the density of states): 34 to 37 s each on 16 vCPUs (AMD EPYC).", "Of these, the runs added for the analysis of the shells (methods run: r²SCAN) used 9.1 vCPU-minutes.", "Of these, the runs added for the analysis of the band edges (methods run: r²SCAN) used 9.9 vCPU-minutes.", "A calculation may also rest on runs that weren't added for it."]}}